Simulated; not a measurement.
{"formula": "BaCuSi3", "space_group": "I4mm", "property": "relaxed structure and formation energy", "method": {"name": "r²SCAN", "program": "dft", "known_error": "On alloys and other crystals with few anions or none in our tests, it missed measured formation enthalpies by 0.05 eV per atom and volumes by 1.5% on average. Its competing phases and elements may have used any of our builds. Put on one zero, their energies agreed within 0.13 meV per atom in nine of ten, but about one magnetic run in fifty ended in another state."}, "notes": ["A learned potential took the relaxation's first steps, and DFT finished it. No distortion of lower symmetry was looked for, except any that an order of spins or orbitals brings, so the crystal may be unstable against one.", "The hull is built from a list of measured and predicted phases of these elements, in the same method. Most of those were relaxed by a learned potential and then loosely by DFT, which in a few left the potential's cell as it was.", "In our tests the cohesive energies of 22 transition metals missed by 0.4 eV per atom on average, and a compound carries its elements' errors in proportion.", "The states at the Fermi level are averaged over about 0.1 eV.", "A label such as Si1 counts that element's sites, in the structure's order.", "The formation energy is relative to bcc Ba, fcc Cu and diamond Si.", "Our list of phases has no other structure of this formula, so none was compared."], "values": {"formation_energy_eV_per_atom": -0.252, "energy_above_hull_meV_per_atom": 75, "cohesive_energy_eV_per_atom": 4.24, "band_gap_eV": 0.0, "states_at_fermi_level_per_eV_per_atom": 0.19, "unenhanced_sommerfeld_coefficient_mJ_per_K2_per_mol_of_atoms": 0.45, "density_g_per_cm3": 4.89, "volume_Å3_per_atom": 19.35, "magnetic_order": "none", "dimensions_of_bonding": 3, "is_polar": true, "nearest_neighbours_Å": {"Cu–Si": 2.44, "Si–Si": 2.55, "Ba–Si": 3.32}, "neighbours": {"Ba": "12 Si (4 at 3.32, 4 at 3.34 and 4 at 3.35 Å) and 4 Cu at 3.41 Å [1 more Si at 3.86 Å]", "Cu": "5 Si (4 at 2.44 and 1 at 2.66 Å) and 4 Ba at 3.41 Å", "Si1": "4 Si at 2.55 Å, 1 Cu at 2.66 Å and 4 Ba at 3.32 Å [1 more Ba at 3.86 Å]", "Si2": "2 Cu at 2.44 Å, 2 Si at 2.55 Å and 4 Ba (2 at 3.34 and 2 at 3.35 Å) [4 more Si at 3.09 Å]"}, "lowest_mixture_of_other_formulas": [{"formula": "Ba4Cu3Si20", "space_group": "Pm-3n", "share_of_atoms": 0.533, "formation_energy_eV_per_atom": -0.246, "structure_is_from": "the Materials Project"}, {"formula": "Ba2CuSi3", "space_group": "Fddd", "share_of_atoms": 0.335, "formation_energy_eV_per_atom": -0.499, "structure_is_by_analogy": true}, {"formula": "BaCu9Si4", "space_group": "I4/mcm", "share_of_atoms": 0.132, "formation_energy_eV_per_atom": -0.218, "structure_is_from": "the Materials Project"}], "energy_above_that_mixture_meV_per_atom": 75}, "structure": {"cell": {"a": 4.365, "c": 10.152}, "sites": [["Ba", "2a", 0, 0, 0], ["Cu", "2a", 0, 0, 0.3577], ["Si", "2a", 0, 0, 0.6201], ["Si", "4b", 0, 0.5, 0.2495]], "relaxed_in": "r²SCAN", "before_relaxation": {"source": "a calculated one from the Alexandria database", "space_group": "I4mm", "cell": {"a": 4.408, "c": 10.097}, "sites": [["Ba", "2a", 0, 0, 0], ["Cu", "2a", 0, 0, 0.3597], ["Si", "2a", 0, 0, 0.6194], ["Si", "4b", 0, 0.5, 0.2484]]}}, "notes_on_the_results": {"notes": ["No moments survive from a start with parallel spins."]}, "run_times": {"relaxation_and_ground_state": ["The learned potential PET-MAD, first guess at the structure, which DFT may not use (5 atoms): 13 s on 4 vCPUs (AMD EPYC).", "r²SCAN single point, 4 runs (5 atoms): from 9 s (128 k-points, spin-polarised) to 19 s (972 k-points) on 4 vCPUs (AMD EPYC), summing to 51 s.", "r²SCAN relaxation (5 atoms, 400 k-points, 5 steps): 16 s on 4 vCPUs (AMD EPYC).", "r²SCAN single point with band energies (5 atoms, 512 k-points, bands at 199 k-points): 26 s on 4 vCPUs (AMD EPYC).", "Together these used 7.1 vCPU-minutes."]}}